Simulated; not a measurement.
{"formula": "Hf2MoRu5B2", "space_group": "P4/mbm", "property": "Mössbauer parameters", "of": {"nucleus": "99Ru"}, "method": {"name": "r²SCAN", "program": "dft", "known_error": "In our tests its isomer shifts missed 11 measured ones by 0.06 mm/s on average, of a range of 1.9."}, "notes": ["The parameters are for atoms at rest. Velocities are for the γ ray of 89.4 keV. The coupling is eQVzz, for the excited level's tabulated quadrupole moment Q of +231 mb (Stone, IAEA, INDC(NDS)-0833, 2021). A site's number counts its element's sites in the structure's order.", "The isomer shift is against Ru metal, from the density at the nucleus by a straight line that is fitted to the measured shifts of 11 sites. Four of those are complex ions, which we calculated in salts of our own choice. We haven't compared this nucleus's calculated couplings with measured ones.", "Spin–orbit coupling is left out, which can move the gradients at and beside Hf. In our tests it moved some heavy elements' by next to nothing, and Bi's in Bi₂Se₃ by over half.", "Where the asymmetry is near 1, the signs and Vzz's axis say little."], "structure": {"cell": {"a": 9.38, "c": 3.061}, "sites": [["Hf", "4g", 0.176, 0.676, 0], ["Mo", "2a", 0, 0, 0], ["Ru", "2c", 0, 0.5, 0.5], ["Ru", "8j", 0.0708, 0.2162, 0.5], ["B", "4g", 0.3787, 0.8787, 0]], "relaxed_in": "r²SCAN", "starting_structure": "a calculated one from the Alexandria database"}, "values": {"sites": {"Ru1": {"isomer_shift_mm_per_s": -0.12, "quadrupole_coupling_mm_per_s": 0.66, "Vzz_1e21_V_per_m2": 8.57, "asymmetry": 0.54, "Vzz_axis": "along c"}, "Ru2": {"isomer_shift_mm_per_s": -0.11, "quadrupole_coupling_mm_per_s": 0.35, "Vzz_1e21_V_per_m2": 4.57, "asymmetry": 0.81, "Vzz_axis": "along c"}}, "mean_isomer_shift_mm_per_s": -0.11}, "ground_state": {"method": "r²SCAN", "program": "dft", "energy_above_hull_meV_per_atom": 0, "magnetic_order": "none"}, "notes_on_the_results": {"notes": ["By Löwdin's projections, Ru1's d orbitals hold 7.25 electrons, and dxy + dx²−y² − (dxz + dyz)/2 − dz² is +0.11, with z along the axis of Vzz; Ru2's d orbitals hold 7.25 electrons, and dxy + dx²−y² − (dxz + dyz)/2 − dz² is +0.08, with z along the axis of Vzz. These counts move charge from anions to cations, so they compare only between sites with like neighbours, and to about 0.03 electron. A positive imbalance makes Vzz more positive, but uneven p orbitals, which aren't counted, often outweigh it."]}, "run_times": {"this_property": ["r²SCAN single point with electric field gradients, 2 runs (20 atoms): 42 s (324 k-points) and 45 s (700 k-points) on 16 vCPUs (Intel Xeon).", "r²SCAN single point (20 atoms, 324 k-points): 52 s on 16 vCPUs (Intel Xeon).", "Together these used 37 vCPU-minutes."]}}